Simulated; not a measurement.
{"formula": "KBaSiO3(OH)", "space_group": "P2_1", "property": "Bader charges", "method": {"name": "r²SCAN, with Bader's analysis of the density", "program": "our DFT code", "known_error": "In our tests on over 100 crystals, our DFT code's and VASP's mean charges of an element differed by 0.01 e in the median, and by about 0.3 e at most, in perchlorates, where our DFT code's match a calculation with all the electrons."}, "notes": ["Sites are numbered by element in the order of the structure's list, and are given only where an element's atoms differ by 0.05 e or more.", "A Bader charge is not an oxidation state: in a salt it's usually smaller, and in an alloy it also counts how the atoms share the space.", "Our own script averages the atoms' charges, and gives any maximum of the density on a bond between two like atoms of a non-metal or metalloid to those atoms.", "The remaining notes are on the crystal's structure and ground state.", "The gap in r²SCAN is typically 20 to 30% too narrow, by our tests."], "values": {"mean_charges_e": {"K": 0.85, "Ba": 1.64, "H": 0.62, "Si": 3.29, "O": -1.6}, "charges_of_unlike_sites_e": {"O1": -1.61, "O2": -1.52, "O3": -1.64, "O4": -1.63}, "mean_basin_volumes_Å3": {"K": 19.5, "Ba": 25.6, "H": 1.4, "Si": 3.0, "O": 18.2}}, "structure": {"cell": {"a": 5.805, "b": 8.069, "c": 5.948, "beta": 118.6}, "sites": [["K", "2a", 0.1281, 0, 0.3014], ["Ba", "2a", 0.4811, 0.2534, 0.9989], ["H", "2a", 0.0129, 0.2836, 0.4459], ["Si", "2a", 0.2056, 0.5181, 0.3789], ["O", "2a", 0.009, 0.6746, 0.3283], ["O", "2a", 0.0143, 0.3436, 0.2988], ["O", "2a", 0.3436, 0.5171, 0.1989], ["O", "2a", 0.4109, 0.5007, 0.6821]], "relaxed_in": "r²SCAN", "starting_structure": "a calculated one from the Materials Project"}, "ground_state": {"method": "r²SCAN", "program": "our DFT code", "energy_above_hull_meV_per_atom": 22, "magnetic_order": "none"}, "run_times": {"this_property": ["Our DFT code, r²SCAN single point with Bader charges (16 atoms, 144 k-points): 50 s on 4 vCPUs (Intel Xeon)."]}}